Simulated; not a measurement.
{"material": "amorphous Sc₀.₆Ti₀.₄O₁.₇ on GaN", "family": "amorphous insulators on GaN and silicon carbide", "design": {"channel": "GaN", "host": "Sc", "guest": "Ti", "share": 0.4, "nitrogen": 0}, "what": "one periodic stack of partly crystallised Sc₀.₆Ti₀.₄O₁.₇ and GaN(0001), with two interfaces", "formula": "Ga120Sc24Ti16H18N120O77", "method": "Quenched from the melt with the learned potential PET-MAD, and partly relaxed in r²SCAN with the channel's inner planes held. The barriers use this stack's line-up, HSE06 edges for the channel, and dielectric-dependent PBE0 edges for the vibrating glass. The channel is two mirrored halves, whose backs are capped with hydrogen and face each other across a gap.", "check_against_measurements": {"summary": "Barriers for holes were compared with 18 photoemission values from three groups, mostly of simple oxides on GaN. A change of insulator within one group's values was 0.63 eV off, against 1.03 eV for predicting no change, but among the metal oxides alone it was hardly better than predicting no change. Barriers for electrons failed the same check (1.6 eV off, no better than no change), and oxynitrides, the interface's own dipole and the other properties are unchecked.", "properties": {"barrier for holes": {"bar": "missed, with an error in a change of 0.63 eV, where 0.5 was allowed and predicting no change gives 1.03", "least_change_taken_as_resolved": "0.65 eV"}}, "failed": {"barrier for electrons": "an error in a change of 1.63 eV, against a bar of 0.50 and 1.60 for predicting no change"}}, "known_limit": "Against 12 measured cases on GaN and SiC, ten of this method's conduction edges were within about 0.8 eV, as often high as low. MgO's was about 3 eV too low, and that of an oxide of Al and Ti 1.5 eV too high. So a change in the barrier for electrons between insulators was no better than predicting none.", "caveats": ["By our own rule, a cell is partly crystallised if its cations' strongest Bragg peak is over half a perfect crystal's. Glassy ones have 0.15 to 0.4 of it, and some lie between.", "The hybrid's gaps of these glasses can miss those of real films by about 2 eV either way. Silica's is 9.9 eV against a measured 8.9 (Afanas'ev and Stesmans, 2000), and MgO's barriers on GaN are 2.3 eV for holes and 0.1 for electrons, against a measured 1.2 and 2.8 (Supardan and colleagues, 2019)."], "quench_ps": 13.8, "partly_crystallised": true, "strongest_bragg_peak_of_the_cations": 0.505, "barriers_ev": {"electrons": 0.891, "holes": 1.186}, "r2scan_gap_at_one_k_point_ev": 2.041, "largest_force_left_ev_angstrom": 0.079, "structure_from_learned_potential": {"lattice_angstrom": [[9.567, 5.524, 0.0], [-9.567, 5.524, 0.0], [0.0, 0.0, 44.203]], "sites_fractional": [["Ga", 0.9962, 0.5022, 0.634], ["Ga", 0.161, 0.832, 0.6351], ["Ga", 0.9901, 0.993, 0.635], ["Ga", 0.1591, 0.3319, 0.634], ["Ga", 0.3284, 0.6681, 0.6338], ["Ga", 0.3279, 0.1625, 0.6358], ["Ga", 0.4945, 0.4982, 0.6347], ["Ga", 0.6587, 0.8287, 0.6345], ["Ga", 0.4996, 0.0028, 0.6334], ["Ga", 0.6665, 0.3319, 0.6328], ["Ga", 0.8274, 0.661, 0.6345], ["Ga", 0.8312, 0.164, 0.6337], ["N", 0.1628, 0.6682, 0.6193], ["N", 0.3297, 0.9988, 0.6209], ["N", 0.1604, 0.1626, 0.6213], ["N", 0.3277, 0.499, 0.6204], ["N", 0.4963, 0.8341, 0.6196], ["N", 0.4954, 0.3298, 0.6212], ["N", 0.6614, 0.6637, 0.6205], ["N", 0.8263, 0.9959, 0.6198], ["N", 0.6664, 0.1654, 0.6189], ["N", 0.8295, 0.4986, 0.6187], ["N", 0.9945, 0.8296, 0.62], ["N", 0.9948, 0.3333, 0.6201], ["Ga", 0.1662, 0.6672, 0.5757], ["Ga", 0.3326, 0.9996, 0.5763], ["Ga", 0.1658, 0.1657, 0.5765], ["Ga", 0.3327, 0.5001, 0.5761], ["Ga", 0.4998, 0.8335, 0.5757], ["Ga", 0.4993, 0.3327, 0.5763], ["Ga", 0.6664, 0.6665, 0.5762], ["Ga", 0.8325, 0.9993, 0.5759], ["Ga", 0.667, 0.1664, 0.5753], ["Ga", 0.8333, 0.5003, 0.5754], ["Ga", 0.9994, 0.8327, 0.5761], ["Ga", 0.9992, 0.3336, 0.5759], ["N", 0.0, 0.5, 0.5615], ["N", 0.1667, 0.8333, 0.5615], ["N", 0.0, 0.0, 0.5615], ["N", 0.1667, 0.3333, 0.5615], ["N", 0.3333, 0.6667, 0.5615], ["N", 0.3333, 0.1667, 0.5615], ["N", 0.5, 0.5, 0.5615], ["N", 0.6667, 0.8333, 0.5615], ["N", 0.5, 0.0, 0.5615], ["N", 0.6667, 0.3333, 0.5615], ["N", 0.8333, 0.6667, 0.5615], ["N", 0.8333, 0.1667, 0.5615], ["Ga", 0.0, 0.5, 0.5172], ["Ga", 0.1667, 0.8333, 0.5172], ["Ga", 0.0, 0.0, 0.5172], ["Ga", 0.1667, 0.3333, 0.5172], ["Ga", 0.3333, 0.6667, 0.5172], ["Ga", 0.3333, 0.1667, 0.5172], ["Ga", 0.5, 0.5, 0.5172], ["Ga", 0.6667, 0.8333, 0.5172], ["Ga", 0.5, 0.0, 0.5172], ["Ga", 0.6667, 0.3333, 0.5172], ["Ga", 0.8333, 0.6667, 0.5172], ["Ga", 0.8333, 0.1667, 0.5172], ["N", 0.1667, 0.6667, 0.5028], ["N", 0.3333, 1.0, 0.5028], ["N", 0.1667, 0.1667, 0.5028], ["N", 0.3333, 0.5, 0.5028], ["N", 0.5, 0.8333, 0.5028], ["N", 0.5, 0.3333, 0.5028], ["N", 0.6667, 0.6667, 0.5028], ["N", 0.8333, 1.0, 0.5028], ["N", 0.6667, 0.1667, 0.5028], ["N", 0.8333, 0.5, 0.5028], ["N", 0.0, 0.8333, 0.5028], ["N", 1.0, 0.3333, 0.5028], ["Ga", 0.1667, 0.6667, 0.4585], ["Ga", 0.3333, 1.0, 0.4585], ["Ga", 0.1667, 0.1667, 0.4585], ["Ga", 0.3333, 0.5, 0.4585], ["Ga", 0.5, 0.8333, 0.4585], ["Ga", 0.5, 0.3333, 0.4585], ["Ga", 0.6667, 0.6667, 0.4585], ["Ga", 0.8333, 1.0, 0.4585], ["Ga", 0.6667, 0.1667, 0.4585], ["Ga", 0.8333, 0.5, 0.4585], ["Ga", 0.0, 0.8333, 0.4585], ["Ga", 1.0, 0.3333, 0.4585], ["N", 0.0, 0.5, 0.444], ["N", 0.1667, 0.8333, 0.444], ["N", 0.0, 0.0, 0.444], ["N", 0.1667, 0.3333, 0.444], ["N", 0.3333, 0.6667, 0.444], ["N", 0.3333, 0.1667, 0.444], ["N", 0.5, 0.5, 0.444], ["N", 0.6667, 0.8333, 0.444], ["N", 0.5, 0.0, 0.444], ["N", 0.6667, 0.3333, 0.444], ["N", 0.8333, 0.6667, 0.444], ["N", 0.8333, 0.1667, 0.444], ["Ga", 0.0, 0.5, 0.3997], ["Ga", 0.1667, 0.8333, 0.3997], ["Ga", 0.0, 0.0, 0.3997], ["Ga", 0.1667, 0.3333, 0.3997], ["Ga", 0.3333, 0.6667, 0.3997], ["Ga", 0.3333, 0.1667, 0.3997], ["Ga", 0.5, 0.5, 0.3997], ["Ga", 0.6667, 0.8333, 0.3997], ["Ga", 0.5, 0.0, 0.3997], ["Ga", 0.6667, 0.3333, 0.3997], ["Ga", 0.8333, 0.6667, 0.3997], ["Ga", 0.8333, 0.1667, 0.3997], ["N", 0.1667, 0.6667, 0.3852], ["N", 0.3333, 1.0, 0.3852], ["N", 0.1667, 0.1667, 0.3852], ["N", 0.3333, 0.5, 0.3852], ["N", 0.5, 0.8333, 0.3852], ["N", 0.5, 0.3333, 0.3852], ["N", 0.6667, 0.6667, 0.3852], ["N", 0.8333, 1.0, 0.3852], ["N", 0.6667, 0.1667, 0.3852], ["N", 0.8333, 0.5, 0.3852], ["N", 0.0, 0.8333, 0.3852], ["N", 1.0, 0.3333, 0.3852], ["H", 0.3333, 1.0, 0.3622], ["H", 0.1667, 0.1667, 0.3622], ["H", 0.3333, 0.5, 0.3622], ["H", 0.5, 0.8333, 0.3622], ["H", 0.6667, 0.6667, 0.3622], ["H", 0.6667, 0.1667, 0.3622], ["H", 0.8333, 0.5, 0.3622], ["H", 0.0, 0.8333, 0.3622], ["H", 1.0, 0.3333, 0.3622], ["Ga", 0.002, 0.5049, 0.9981], ["Ga", 0.1673, 0.8361, 0.9994], ["Ga", 0.0007, 0.0019, 0.9997], ["Ga", 0.1688, 0.3391, 0.9995], ["Ga", 0.3319, 0.6664, 0.9986], ["Ga", 0.3354, 0.1683, 0.9997], ["Ga", 0.5016, 0.5034, 0.9998], ["Ga", 0.6707, 0.8356, 0.0005], ["Ga", 0.5021, 0.0016, 0.0007], ["Ga", 0.6654, 0.3322, 0.9993], ["Ga", 0.8361, 0.6718, 1.0], ["Ga", 0.8374, 0.1703, 0.0005], ["N", 0.1682, 0.6698, 0.0138], ["N", 0.335, 0.0008, 0.0144], ["N", 0.168, 0.1702, 0.0135], ["N", 0.3346, 0.5025, 0.0145], ["N", 0.5004, 0.8327, 0.0137], ["N", 0.4997, 0.335, 0.0144], ["N", 0.6697, 0.6698, 0.015], ["N", 0.8356, 0.0025, 0.0149], ["N", 0.6695, 0.1689, 0.0147], ["N", 0.8337, 0.5016, 0.0132], ["N", 0.0015, 0.8366, 0.0149], ["N", 0.0013, 0.3391, 0.0141], ["Ga", 0.167, 0.667, 0.0581], ["Ga", 0.3333, 0.9999, 0.0585], ["Ga", 0.1669, 0.1673, 0.0581], ["Ga", 0.3336, 0.5004, 0.0584], ["Ga", 0.4998, 0.8327, 0.0583], ["Ga", 0.5, 0.3336, 0.0584], ["Ga", 0.6673, 0.667, 0.0588], ["Ga", 0.8338, 0.0002, 0.0588], ["Ga", 0.6673, 0.1673, 0.0587], ["Ga", 0.8337, 0.5001, 0.0579], ["Ga", 0.0002, 0.8337, 0.0587], ["Ga", 0.0003, 0.3346, 0.0584], ["N", 0.0, 0.5, 0.0732], ["N", 0.1667, 0.8333, 0.0732], ["N", 0.0, 0.0, 0.0732], ["N", 0.1667, 0.3333, 0.0732], ["N", 0.3333, 0.6667, 0.0732], ["N", 0.3333, 0.1667, 0.0732], ["N", 0.5, 0.5, 0.0732], ["N", 0.6667, 0.8333, 0.0732], ["N", 0.5, 0.0, 0.0732], ["N", 0.6667, 0.3333, 0.0732], ["N", 0.8333, 0.6667, 0.0732], ["N", 0.8333, 0.1667, 0.0732], ["Ga", 0.0, 0.5, 0.1175], ["Ga", 0.1667, 0.8333, 0.1175], ["Ga", 0.0, 0.0, 0.1175], ["Ga", 0.1667, 0.3333, 0.1175], ["Ga", 0.3333, 0.6667, 0.1175], ["Ga", 0.3333, 0.1667, 0.1175], ["Ga", 0.5, 0.5, 0.1175], ["Ga", 0.6667, 0.8333, 0.1175], ["Ga", 0.5, 0.0, 0.1175], ["Ga", 0.6667, 0.3333, 0.1175], ["Ga", 0.8333, 0.6667, 0.1175], ["Ga", 0.8333, 0.1667, 0.1175], ["N", 0.1667, 0.6667, 0.132], ["N", 0.3333, 1.0, 0.132], ["N", 0.1667, 0.1667, 0.132], ["N", 0.3333, 0.5, 0.132], ["N", 0.5, 0.8333, 0.132], ["N", 0.5, 0.3333, 0.132], ["N", 0.6667, 0.6667, 0.132], ["N", 0.8333, 1.0, 0.132], ["N", 0.6667, 0.1667, 0.132], ["N", 0.8333, 0.5, 0.132], ["N", 0.0, 0.8333, 0.132], ["N", 1.0, 0.3333, 0.132], ["Ga", 0.1667, 0.6667, 0.1763], ["Ga", 0.3333, 1.0, 0.1763], ["Ga", 0.1667, 0.1667, 0.1763], ["Ga", 0.3333, 0.5, 0.1763], ["Ga", 0.5, 0.8333, 0.1763], ["Ga", 0.5, 0.3333, 0.1763], ["Ga", 0.6667, 0.6667, 0.1763], ["Ga", 0.8333, 1.0, 0.1763], ["Ga", 0.6667, 0.1667, 0.1763], ["Ga", 0.8333, 0.5, 0.1763], ["Ga", 0.0, 0.8333, 0.1763], ["Ga", 1.0, 0.3333, 0.1763], ["N", 0.0, 0.5, 0.1907], ["N", 0.1667, 0.8333, 0.1907], ["N", 0.0, 0.0, 0.1907], ["N", 0.1667, 0.3333, 0.1907], ["N", 0.3333, 0.6667, 0.1907], ["N", 0.3333, 0.1667, 0.1907], ["N", 0.5, 0.5, 0.1907], ["N", 0.6667, 0.8333, 0.1907], ["N", 0.5, 0.0, 0.1907], ["N", 0.6667, 0.3333, 0.1907], ["N", 0.8333, 0.6667, 0.1907], ["N", 0.8333, 0.1667, 0.1907], ["Ga", 0.0, 0.5, 0.235], ["Ga", 0.1667, 0.8333, 0.235], ["Ga", 0.0, 0.0, 0.235], ["Ga", 0.1667, 0.3333, 0.235], ["Ga", 0.3333, 0.6667, 0.235], ["Ga", 0.3333, 0.1667, 0.235], ["Ga", 0.5, 0.5, 0.235], ["Ga", 0.6667, 0.8333, 0.235], ["Ga", 0.5, 0.0, 0.235], ["Ga", 0.6667, 0.3333, 0.235], ["Ga", 0.8333, 0.6667, 0.235], ["Ga", 0.8333, 0.1667, 0.235], ["N", 0.1667, 0.6667, 0.2495], ["N", 0.3333, 1.0, 0.2495], ["N", 0.1667, 0.1667, 0.2495], ["N", 0.3333, 0.5, 0.2495], ["N", 0.5, 0.8333, 0.2495], ["N", 0.5, 0.3333, 0.2495], ["N", 0.6667, 0.6667, 0.2495], ["N", 0.8333, 1.0, 0.2495], ["N", 0.6667, 0.1667, 0.2495], ["N", 0.8333, 0.5, 0.2495], ["N", 0.0, 0.8333, 0.2495], ["N", 1.0, 0.3333, 0.2495], ["H", 0.3333, 1.0, 0.2726], ["H", 0.1667, 0.1667, 0.2726], ["H", 0.3333, 0.5, 0.2726], ["H", 0.5, 0.8333, 0.2726], ["H", 0.6667, 0.6667, 0.2726], ["H", 0.6667, 0.1667, 0.2726], ["H", 0.8333, 0.5, 0.2726], ["H", 0.0, 0.8333, 0.2726], ["H", 1.0, 0.3333, 0.2726], ["Sc", 0.5859, 0.6163, 0.7107], ["Ti", 0.06, 0.6372, 0.7654], ["Ti", 0.9409, 0.5097, 0.8313], ["O", 0.1216, 0.9699, 0.8496], ["Sc", 0.8426, 0.8458, 0.9317], ["O", 0.6239, 0.2367, 0.7865], ["Ti", 0.0104, 0.2347, 0.827], ["Sc", 0.6665, 0.4947, 0.9355], ["Sc", 0.7681, 0.6933, 0.7688], ["O", 0.9574, 0.7256, 0.7818], ["O", 0.8417, 0.6809, 0.9573], ["O", 0.1491, 0.0057, 0.7915], ["O", 0.8352, 0.1474, 0.6767], ["O", 0.9884, 0.3765, 0.8408], ["O", 0.6057, 0.1177, 0.8496], ["O", 0.5255, 0.3398, 0.9059], ["Ti", 0.6835, 0.1737, 0.698], ["O", 0.7664, 0.4552, 0.8417], ["O", 0.3613, 0.3046, 0.7871], ["O", 0.5284, 0.0171, 0.9589], ["O", 0.1425, 0.6645, 0.9065], ["O", 0.8833, 0.9191, 0.7809], ["O", 0.3158, 0.1571, 0.6787], ["O", 0.3218, 0.8759, 0.7223], ["Ti", 0.0074, 0.8385, 0.8172], ["O", 0.6918, 0.5199, 0.731], ["Sc", 0.6977, 0.0156, 0.8754], ["O", 0.3372, 0.8503, 0.8521], ["Ti", 0.4755, 0.9613, 0.8294], ["O", 0.1829, 0.5952, 0.7419], ["O", 0.9901, 0.6568, 0.726], ["O", 0.8156, 0.6367, 0.676], ["O", 0.5244, 0.5317, 0.9591], ["Ti", 0.9999, 0.2628, 0.7076], ["Sc", 0.447, 0.4433, 0.8849], ["O", 0.1319, 0.1406, 0.9115], ["Sc", 0.7613, 0.6555, 0.8712], ["O", 0.6564, 0.1297, 0.9088], ["Ti", 0.2777, 0.0131, 0.7089], ["O", 0.0466, 0.3545, 0.9091], ["O", 0.8485, 0.5809, 0.9058], ["Sc", 0.263, 0.1578, 0.8263], ["O", 0.3935, 0.0773, 0.8157], ["Sc", 0.0429, 0.0679, 0.7603], ["O", 0.9251, 0.1013, 0.7291], ["O", 0.5672, 0.5855, 0.8526], ["O", 0.1424, 0.2282, 0.8487], ["Sc", 0.825, 0.4832, 0.7035], ["O", 0.1438, 0.8415, 0.958], ["O", 0.7638, 0.0722, 0.7877], ["Sc", 0.0029, 0.0328, 0.8765], ["Sc", 0.5886, 0.2749, 0.8307], ["Sc", 0.5026, 0.5237, 0.8123], ["O", 0.3322, 0.5308, 0.9061], ["Sc", 0.5034, 0.169, 0.9288], ["O", 0.6441, 0.3243, 0.958], ["Sc", 0.5548, 0.3477, 0.7566], ["O", 0.0926, 0.2436, 0.7886], ["O", 0.5243, 0.034, 0.6755], ["O", 0.7016, 0.3236, 0.6735], ["O", 0.3262, 0.6494, 0.9566], ["O", 0.6507, 0.0155, 0.7243], ["Sc", 0.1598, 0.6713, 0.7004], ["O", 0.5999, 0.8893, 0.8352], ["Sc", 0.3115, 0.3261, 0.6987], ["Sc", 0.4776, 0.8485, 0.7002], ["O", 0.6227, 0.6178, 0.9073], ["O", 0.3105, 0.0158, 0.9061], ["Ti", 0.6731, 0.0214, 0.9375], ["O", 0.4848, 0.9439, 0.7806], ["Ti", 0.6495, 0.1039, 0.766], ["O", 0.0284, 0.703, 0.8412], ["O", 0.8643, 0.0666, 0.907], ["O", 0.4716, 0.4862, 0.6762], ["Ti", 0.1809, 0.0102, 0.9343], ["O", 0.331, 0.1405, 0.958], ["O", 0.682, 0.8471, 0.9577], ["O", 0.9396, 0.9492, 0.675], ["O", 0.834, 0.8464, 0.8856], ["O", 0.6387, 0.5006, 0.7888], ["O", 0.7853, 0.7879, 0.7249], ["O", 0.3387, 0.5408, 0.788], ["O", 0.4818, 0.7135, 0.7302], ["Ti", 0.2733, 0.3787, 0.7671], ["O", 0.005, 0.5306, 0.6746], ["Ti", 0.0164, 0.2067, 0.932], ["O", 0.1644, 0.2901, 0.7319], ["Sc", 0.9589, 0.8061, 0.7005], ["O", 0.1498, 0.8457, 0.6775], ["O", 0.8733, 0.0615, 0.8421], ["Sc", 0.3703, 0.7165, 0.7655], ["O", 0.8323, 0.7892, 0.8292], ["O", 0.8991, 0.3392, 0.7173], ["O", 0.15, 0.3516, 0.958], ["O", 0.3227, 0.701, 0.6743], ["O", 0.3757, 0.1323, 0.74], ["Sc", 0.1883, 0.8427, 0.8792], ["Sc", 0.3121, 0.9848, 0.7753], ["O", 0.6207, 0.7358, 0.7901], ["Ti", 0.1811, 0.5195, 0.9278], ["O", 0.9608, 0.4919, 0.7904], ["Sc", 0.5023, 0.6788, 0.9326], ["O", 0.1442, 0.3217, 0.676], ["O", 0.4378, 0.323, 0.8434], ["O", 0.8463, 0.1555, 0.9586], ["O", 0.1124, 0.9714, 0.7269], ["O", 0.4259, 0.4327, 0.7357], ["O", 0.2202, 0.7744, 0.7831], ["O", 0.0021, 0.0026, 0.9572], ["O", 0.0205, 0.537, 0.956], ["Sc", 0.7902, 0.9514, 0.7024], ["O", 0.0413, 0.8511, 0.9096], ["Ti", 0.743, 0.8996, 0.8096], ["Ti", 0.0041, 0.6693, 0.9316], ["O", 0.6458, 0.244, 0.7307], ["O", 0.6253, 0.8121, 0.6764], ["O", 0.5884, 0.872, 0.9078]]}, "structure_after_r2scan": {"lattice_angstrom": [[9.567, 5.524, 0.0], [-9.567, 5.524, 0.0], [0.0, 0.0, 44.203]], "sites_fractional": [["Ga", 0.9977, 0.5022, 0.6343], ["Ga", 0.1629, 0.8321, 0.6353], ["Ga", 0.9921, 0.9931, 0.6353], ["Ga", 0.1614, 0.3321, 0.6345], ["Ga", 0.3298, 0.6677, 0.6341], ["Ga", 0.3295, 0.1627, 0.6359], ["Ga", 0.4963, 0.498, 0.6349], ["Ga", 0.6603, 0.8284, 0.6348], ["Ga", 0.5007, 0.0029, 0.6337], ["Ga", 0.6686, 0.3319, 0.633], ["Ga", 0.8286, 0.6602, 0.6351], ["Ga", 0.8333, 0.164, 0.6341], ["N", 0.1646, 0.6682, 0.6196], ["N", 0.3311, 0.9989, 0.621], ["N", 0.1621, 0.1628, 0.6215], ["N", 0.3296, 0.4992, 0.6206], ["N", 0.4977, 0.8342, 0.62], ["N", 0.4974, 0.3298, 0.6213], ["N", 0.6631, 0.6636, 0.6207], ["N", 0.8281, 0.9958, 0.6201], ["N", 0.668, 0.165, 0.6192], ["N", 0.8312, 0.4987, 0.6189], ["N", 0.9959, 0.8292, 0.6204], ["N", 0.9967, 0.3332, 0.6204], ["Ga", 0.1664, 0.6673, 0.5759], ["Ga", 0.3328, 0.9997, 0.5763], ["Ga", 0.1659, 0.1658, 0.5766], ["Ga", 0.3329, 0.5002, 0.5762], ["Ga", 0.4999, 0.8336, 0.576], ["Ga", 0.4995, 0.3328, 0.5764], ["Ga", 0.6666, 0.6664, 0.5763], ["Ga", 0.8326, 0.9993, 0.5761], ["Ga", 0.6672, 0.1664, 0.5755], ["Ga", 0.8335, 0.5004, 0.5755], ["Ga", 0.9995, 0.8325, 0.5764], ["Ga", 0.9995, 0.3336, 0.5761], ["N", 0.0, 0.5, 0.5615], ["N", 0.1667, 0.8333, 0.5615], ["N", 0.0, 0.0, 0.5615], ["N", 0.1667, 0.3333, 0.5615], ["N", 0.3333, 0.6667, 0.5615], ["N", 0.3333, 0.1667, 0.5615], ["N", 0.5, 0.5, 0.5615], ["N", 0.6667, 0.8333, 0.5615], ["N", 0.5, 0.0, 0.5615], ["N", 0.6667, 0.3333, 0.5615], ["N", 0.8333, 0.6667, 0.5615], ["N", 0.8333, 0.1667, 0.5615], ["Ga", 0.0, 0.5, 0.5172], ["Ga", 0.1667, 0.8333, 0.5172], ["Ga", 0.0, 0.0, 0.5172], ["Ga", 0.1667, 0.3333, 0.5172], ["Ga", 0.3333, 0.6667, 0.5172], ["Ga", 0.3333, 0.1667, 0.5172], ["Ga", 0.5, 0.5, 0.5172], ["Ga", 0.6667, 0.8333, 0.5172], ["Ga", 0.5, 0.0, 0.5172], ["Ga", 0.6667, 0.3333, 0.5172], ["Ga", 0.8333, 0.6667, 0.5172], ["Ga", 0.8333, 0.1667, 0.5172], ["N", 0.1667, 0.6667, 0.5028], ["N", 0.3333, 1.0, 0.5028], ["N", 0.1667, 0.1667, 0.5028], ["N", 0.3333, 0.5, 0.5028], ["N", 0.5, 0.8333, 0.5028], ["N", 0.5, 0.3333, 0.5028], ["N", 0.6667, 0.6667, 0.5028], ["N", 0.8333, 1.0, 0.5028], ["N", 0.6667, 0.1667, 0.5028], ["N", 0.8333, 0.5, 0.5028], ["N", 0.0, 0.8333, 0.5028], ["N", 1.0, 0.3333, 0.5028], ["Ga", 0.1667, 0.6667, 0.4585], ["Ga", 0.3333, 1.0, 0.4585], ["Ga", 0.1667, 0.1667, 0.4585], ["Ga", 0.3333, 0.5, 0.4585], ["Ga", 0.5, 0.8333, 0.4585], ["Ga", 0.5, 0.3333, 0.4585], ["Ga", 0.6667, 0.6667, 0.4585], ["Ga", 0.8333, 1.0, 0.4585], ["Ga", 0.6667, 0.1667, 0.4585], ["Ga", 0.8333, 0.5, 0.4585], ["Ga", 0.0, 0.8333, 0.4585], ["Ga", 1.0, 0.3333, 0.4585], ["N", 0.0, 0.5, 0.444], ["N", 0.1667, 0.8333, 0.444], ["N", 0.0, 0.0, 0.444], ["N", 0.1667, 0.3333, 0.444], ["N", 0.3333, 0.6667, 0.444], ["N", 0.3333, 0.1667, 0.444], ["N", 0.5, 0.5, 0.444], ["N", 0.6667, 0.8333, 0.444], ["N", 0.5, 0.0, 0.444], ["N", 0.6667, 0.3333, 0.444], ["N", 0.8333, 0.6667, 0.444], ["N", 0.8333, 0.1667, 0.444], ["Ga", 0.0, 0.5, 0.3997], ["Ga", 0.1667, 0.8333, 0.3997], ["Ga", 0.0, 0.0, 0.3997], ["Ga", 0.1667, 0.3333, 0.3997], ["Ga", 0.3333, 0.6667, 0.3997], ["Ga", 0.3333, 0.1667, 0.3997], ["Ga", 0.5, 0.5, 0.3997], ["Ga", 0.6667, 0.8333, 0.3997], ["Ga", 0.5, 0.0, 0.3997], ["Ga", 0.6667, 0.3333, 0.3997], ["Ga", 0.8333, 0.6667, 0.3997], ["Ga", 0.8333, 0.1667, 0.3997], ["N", 0.1667, 0.6667, 0.3852], ["N", 0.3333, 1.0, 0.3852], ["N", 0.1667, 0.1667, 0.3852], ["N", 0.3333, 0.5, 0.3852], ["N", 0.5, 0.8333, 0.3852], ["N", 0.5, 0.3333, 0.3852], ["N", 0.6667, 0.6667, 0.3852], ["N", 0.8333, 1.0, 0.3852], ["N", 0.6667, 0.1667, 0.3852], ["N", 0.8333, 0.5, 0.3852], ["N", 0.0, 0.8333, 0.3852], ["N", 1.0, 0.3333, 0.3852], ["H", 0.3333, 1.0, 0.3622], ["H", 0.1667, 0.1667, 0.3622], ["H", 0.3333, 0.5, 0.3622], ["H", 0.5, 0.8333, 0.3622], ["H", 0.6667, 0.6667, 0.3622], ["H", 0.6667, 0.1667, 0.3622], ["H", 0.8333, 0.5, 0.3622], ["H", 0.0, 0.8333, 0.3622], ["H", 1.0, 0.3333, 0.3622], ["Ga", 0.0034, 0.5045, 0.9985], ["Ga", 0.1687, 0.8353, 0.9999], ["Ga", 0.0024, 0.0008, 0.0001], ["Ga", 0.1699, 0.3382, 0.9998], ["Ga", 0.3339, 0.6657, 0.9987], ["Ga", 0.3369, 0.1675, 0.0001], ["Ga", 0.5035, 0.5034, 0.0001], ["Ga", 0.6721, 0.8349, 0.0008], ["Ga", 0.5043, 0.0014, 0.0009], ["Ga", 0.6668, 0.3319, 0.9997], ["Ga", 0.8376, 0.671, 0.0004], ["Ga", 0.839, 0.1696, 0.0008], ["N", 0.1702, 0.6693, 0.014], ["N", 0.337, 0.0003, 0.0145], ["N", 0.1697, 0.1697, 0.0136], ["N", 0.3361, 0.5019, 0.0145], ["N", 0.502, 0.8321, 0.0137], ["N", 0.501, 0.3345, 0.0145], ["N", 0.6715, 0.6696, 0.0153], ["N", 0.8372, 0.0021, 0.0151], ["N", 0.6714, 0.1686, 0.0148], ["N", 0.8352, 0.5013, 0.0135], ["N", 0.0032, 0.8359, 0.0152], ["N", 0.0028, 0.3387, 0.0142], ["Ga", 0.1673, 0.667, 0.0582], ["Ga", 0.3336, 0.9998, 0.0586], ["Ga", 0.1671, 0.1672, 0.0582], ["Ga", 0.3338, 0.5004, 0.0584], ["Ga", 0.4999, 0.8326, 0.0583], ["Ga", 0.5, 0.3336, 0.0585], ["Ga", 0.6675, 0.6671, 0.0589], ["Ga", 0.8339, 0.0001, 0.0589], ["Ga", 0.6675, 0.1673, 0.0587], ["Ga", 0.8338, 0.5002, 0.058], ["Ga", 0.0002, 0.8336, 0.0588], ["Ga", 0.0004, 0.3345, 0.0584], ["N", 0.0, 0.5, 0.0732], ["N", 0.1667, 0.8333, 0.0732], ["N", 0.0, 0.0, 0.0732], ["N", 0.1667, 0.3333, 0.0732], ["N", 0.3333, 0.6667, 0.0732], ["N", 0.3333, 0.1667, 0.0732], ["N", 0.5, 0.5, 0.0732], ["N", 0.6667, 0.8333, 0.0732], ["N", 0.5, 0.0, 0.0732], ["N", 0.6667, 0.3333, 0.0732], ["N", 0.8333, 0.6667, 0.0732], ["N", 0.8333, 0.1667, 0.0732], ["Ga", 0.0, 0.5, 0.1175], ["Ga", 0.1667, 0.8333, 0.1175], ["Ga", 0.0, 0.0, 0.1175], ["Ga", 0.1667, 0.3333, 0.1175], ["Ga", 0.3333, 0.6667, 0.1175], ["Ga", 0.3333, 0.1667, 0.1175], ["Ga", 0.5, 0.5, 0.1175], ["Ga", 0.6667, 0.8333, 0.1175], ["Ga", 0.5, 0.0, 0.1175], ["Ga", 0.6667, 0.3333, 0.1175], ["Ga", 0.8333, 0.6667, 0.1175], ["Ga", 0.8333, 0.1667, 0.1175], ["N", 0.1667, 0.6667, 0.132], ["N", 0.3333, 1.0, 0.132], ["N", 0.1667, 0.1667, 0.132], ["N", 0.3333, 0.5, 0.132], ["N", 0.5, 0.8333, 0.132], ["N", 0.5, 0.3333, 0.132], ["N", 0.6667, 0.6667, 0.132], ["N", 0.8333, 1.0, 0.132], ["N", 0.6667, 0.1667, 0.132], ["N", 0.8333, 0.5, 0.132], ["N", 0.0, 0.8333, 0.132], ["N", 1.0, 0.3333, 0.132], ["Ga", 0.1667, 0.6667, 0.1763], ["Ga", 0.3333, 1.0, 0.1763], ["Ga", 0.1667, 0.1667, 0.1763], ["Ga", 0.3333, 0.5, 0.1763], ["Ga", 0.5, 0.8333, 0.1763], ["Ga", 0.5, 0.3333, 0.1763], ["Ga", 0.6667, 0.6667, 0.1763], ["Ga", 0.8333, 1.0, 0.1763], ["Ga", 0.6667, 0.1667, 0.1763], ["Ga", 0.8333, 0.5, 0.1763], ["Ga", 0.0, 0.8333, 0.1763], ["Ga", 1.0, 0.3333, 0.1763], ["N", 0.0, 0.5, 0.1907], ["N", 0.1667, 0.8333, 0.1907], ["N", 0.0, 0.0, 0.1907], ["N", 0.1667, 0.3333, 0.1907], ["N", 0.3333, 0.6667, 0.1907], ["N", 0.3333, 0.1667, 0.1907], ["N", 0.5, 0.5, 0.1907], ["N", 0.6667, 0.8333, 0.1907], ["N", 0.5, 0.0, 0.1907], ["N", 0.6667, 0.3333, 0.1907], ["N", 0.8333, 0.6667, 0.1907], ["N", 0.8333, 0.1667, 0.1907], ["Ga", 0.0, 0.5, 0.235], ["Ga", 0.1667, 0.8333, 0.235], ["Ga", 0.0, 0.0, 0.235], ["Ga", 0.1667, 0.3333, 0.235], ["Ga", 0.3333, 0.6667, 0.235], ["Ga", 0.3333, 0.1667, 0.235], ["Ga", 0.5, 0.5, 0.235], ["Ga", 0.6667, 0.8333, 0.235], ["Ga", 0.5, 0.0, 0.235], ["Ga", 0.6667, 0.3333, 0.235], ["Ga", 0.8333, 0.6667, 0.235], ["Ga", 0.8333, 0.1667, 0.235], ["N", 0.1667, 0.6667, 0.2495], ["N", 0.3333, 1.0, 0.2495], ["N", 0.1667, 0.1667, 0.2495], ["N", 0.3333, 0.5, 0.2495], ["N", 0.5, 0.8333, 0.2495], ["N", 0.5, 0.3333, 0.2495], ["N", 0.6667, 0.6667, 0.2495], ["N", 0.8333, 1.0, 0.2495], ["N", 0.6667, 0.1667, 0.2495], ["N", 0.8333, 0.5, 0.2495], ["N", 0.0, 0.8333, 0.2495], ["N", 1.0, 0.3333, 0.2495], ["H", 0.3333, 1.0, 0.2726], ["H", 0.1667, 0.1667, 0.2726], ["H", 0.3333, 0.5, 0.2726], ["H", 0.5, 0.8333, 0.2726], ["H", 0.6667, 0.6667, 0.2726], ["H", 0.6667, 0.1667, 0.2726], ["H", 0.8333, 0.5, 0.2726], ["H", 0.0, 0.8333, 0.2726], ["H", 1.0, 0.3333, 0.2726], ["Sc", 0.5932, 0.6168, 0.7105], ["Ti", 0.0652, 0.633, 0.7656], ["Ti", 0.9543, 0.5086, 0.8318], ["O", 0.1336, 0.9689, 0.8502], ["Sc", 0.8463, 0.8437, 0.9327], ["O", 0.6315, 0.2308, 0.7858], ["Ti", 0.0251, 0.2358, 0.8281], ["Sc", 0.6697, 0.4933, 0.9357], ["Sc", 0.7765, 0.6868, 0.7682], ["O", 0.9623, 0.7186, 0.783], ["O", 0.8449, 0.6797, 0.9579], ["O", 0.1578, 0.0021, 0.7916], ["O", 0.8382, 0.149, 0.6773], ["O", 0.0065, 0.3801, 0.8422], ["O", 0.6154, 0.1177, 0.8493], ["O", 0.5272, 0.3372, 0.9067], ["Ti", 0.685, 0.1715, 0.6975], ["O", 0.7796, 0.4498, 0.8423], ["O", 0.3729, 0.3041, 0.7872], ["O", 0.5353, 0.0166, 0.9593], ["O", 0.15, 0.6628, 0.9074], ["O", 0.8927, 0.9156, 0.7812], ["O", 0.3194, 0.1563, 0.6788], ["O", 0.3263, 0.8727, 0.7232], ["Ti", 0.0197, 0.8367, 0.8178], ["O", 0.6987, 0.5218, 0.7316], ["Sc", 0.7042, 0.0148, 0.8755], ["O", 0.3517, 0.8529, 0.8531], ["Ti", 0.4857, 0.9607, 0.829], ["O", 0.1892, 0.5932, 0.7419], ["O", 0.9941, 0.6558, 0.7266], ["O", 0.8177, 0.6361, 0.6766], ["O", 0.5299, 0.5327, 0.9597], ["Ti", 0.0067, 0.2624, 0.7081], ["Sc", 0.4536, 0.4403, 0.8842], ["O", 0.1343, 0.1356, 0.9122], ["Sc", 0.7696, 0.6557, 0.8717], ["O", 0.6601, 0.1282, 0.9088], ["Ti", 0.2846, 0.0112, 0.7086], ["O", 0.0488, 0.3537, 0.9097], ["O", 0.8529, 0.5809, 0.9064], ["Sc", 0.2724, 0.156, 0.826], ["O", 0.4021, 0.075, 0.8154], ["Sc", 0.0509, 0.0658, 0.7604], ["O", 0.93, 0.1, 0.7299], ["O", 0.5782, 0.5821, 0.8522], ["O", 0.1546, 0.2272, 0.8501], ["Sc", 0.8287, 0.4801, 0.7039], ["O", 0.1466, 0.839, 0.9586], ["O", 0.7685, 0.0651, 0.7877], ["Sc", 0.0097, 0.0282, 0.8767], ["Sc", 0.5989, 0.2745, 0.8298], ["Sc", 0.5131, 0.5212, 0.812], ["O", 0.3362, 0.5253, 0.9064], ["Sc", 0.508, 0.1671, 0.929], ["O", 0.646, 0.3232, 0.9586], ["Sc", 0.5622, 0.3452, 0.7562], ["O", 0.1053, 0.2391, 0.79], ["O", 0.5228, 0.0315, 0.676], ["O", 0.7046, 0.3232, 0.6735], ["O", 0.3306, 0.647, 0.9567], ["O", 0.6547, 0.0155, 0.7241], ["Sc", 0.1627, 0.669, 0.7007], ["O", 0.6123, 0.8899, 0.8352], ["Sc", 0.3171, 0.3247, 0.6989], ["Sc", 0.4819, 0.8457, 0.7002], ["O", 0.6258, 0.6144, 0.9072], ["O", 0.3176, 0.0132, 0.9071], ["Ti", 0.6785, 0.0209, 0.9373], ["O", 0.4913, 0.9398, 0.7804], ["Ti", 0.658, 0.0988, 0.7656], ["O", 0.0404, 0.7017, 0.8422], ["O", 0.8695, 0.0666, 0.9072], ["O", 0.4763, 0.4854, 0.6765], ["Ti", 0.1852, 0.0073, 0.9345], ["O", 0.3334, 0.1368, 0.9586], ["O", 0.6853, 0.8448, 0.9582], ["O", 0.9474, 0.9526, 0.6757], ["O", 0.84, 0.8448, 0.8871], ["O", 0.6497, 0.4938, 0.7894], ["O", 0.7928, 0.7891, 0.7252], ["O", 0.3482, 0.5397, 0.7879], ["O", 0.4908, 0.7145, 0.7306], ["Ti", 0.2837, 0.3771, 0.767], ["O", 0.0068, 0.5298, 0.675], ["Ti", 0.0196, 0.2054, 0.932], ["O", 0.1707, 0.286, 0.7326], ["Sc", 0.9649, 0.8061, 0.7005], ["O", 0.1551, 0.8442, 0.6778], ["O", 0.8852, 0.0632, 0.8426], ["Sc", 0.3735, 0.7135, 0.7651], ["O", 0.849, 0.7948, 0.831], ["O", 0.9127, 0.3435, 0.7189], ["O", 0.152, 0.3482, 0.9584], ["O", 0.3257, 0.6974, 0.6749], ["O", 0.3838, 0.1315, 0.7398], ["Sc", 0.1982, 0.8422, 0.8795], ["Sc", 0.3202, 0.9816, 0.7746], ["O", 0.6346, 0.7291, 0.7916], ["Ti", 0.1872, 0.5182, 0.9275], ["O", 0.973, 0.4879, 0.791], ["Sc", 0.507, 0.6767, 0.9323], ["O", 0.1504, 0.322, 0.6765], ["O", 0.4475, 0.3193, 0.8435], ["O", 0.8504, 0.1526, 0.9591], ["O", 0.1204, 0.9686, 0.7274], ["O", 0.4335, 0.4318, 0.736], ["O", 0.2252, 0.7707, 0.7835], ["O", 0.0055, 0.9983, 0.958], ["O", 0.0222, 0.5365, 0.9567], ["Sc", 0.7964, 0.9517, 0.7027], ["O", 0.0498, 0.8492, 0.9096], ["Ti", 0.7546, 0.8966, 0.8099], ["Ti", 0.0099, 0.6681, 0.9318], ["O", 0.6589, 0.2517, 0.73], ["O", 0.6305, 0.8121, 0.6767], ["O", 0.5953, 0.871, 0.9079]]}, "definitions": "The barrier for holes is the channel's valence edge less the insulator's, and that for electrons is the insulator's conduction edge less the channel's. By our own rule, the glass's valence edge passes over one filled level for every 20 anions, which in oxides usually puts it 0.2 to 0.7 eV under the highest, and with nitrogen can put it further. Its conduction edge passes over up to as many empty levels that are spread over fewer than ten atoms.", "run_times": ["r²SCAN and HSE06 on the channel's crystal (4 atoms): 11 s on 16 vCPUs (Intel Xeon).", "melt, quench and vibrations of the glass with PET-MAD, 6 runs (108 atoms): 1,281 to 2,616 s each on 4 vCPUs (AMD EPYC, Intel Xeon).", "r²SCAN relaxation of the glass in the DFT code, 6 runs (108 atoms): 129 to 663 s each on 16 vCPUs (AMD EPYC, Intel Xeon).", "levels of the glass in the DFT code, once with HSE06 and twice with dielectric-dependent PBE0, 6 runs (108 atoms): 391 to 522 s each on 16 vCPUs (AMD EPYC, Intel Xeon).", "melt and quench of the insulator on the channel with PET-MAD, 10 runs (285 atoms): 726 to 2,627 s each on 16 vCPUs (AMD EPYC, Intel Xeon).", "r²SCAN relaxation of the stack in the DFT code, 10 runs (375 atoms): 384 to 716 s each on 16 vCPUs (AMD EPYC, Intel Xeon)."]}